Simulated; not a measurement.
{"material": "amorphous Hf₆₂Zr₂₁Al₁₇ oxide", "family": "amorphous high-κ oxides", "design": {"base": "Hf", "second": "Al", "second_percent": 17, "third": "Zr", "third_percent": 21, "fourth": null, "fourth_percent": 0, "nitrogen": 0}, "nominal_atomic_percent": {"Al": 5.83, "Hf": 21.27, "O": 65.69, "Zr": 7.2}, "method": "One cell of this glass, which learned potentials quenched from the melt and DFT then relaxed. One cell's values scatter about the glass's. Springs kept the hot anions from pairing. So fast a quench leaves more disorder than a real glass has, and the composition may really crystallise or unmix. VASP then calculated the cells in r²SCAN+rVV10 at one k-point, without spin. A cell counts as relaxed if no force is over 0.15 eV/Å. A learned potential proposes how the ions follow a strain or a field, and directions in which it slides are pinned. That can leave one cell's modulus a fifth too high. The moduli are Voigt's averages, an upper bound. Neighbours are counted within 1.32 times the cation's usual distance to its three nearest anions, and their means are over the cations. The mean bond length averages each kind of bond's median. The formation energy is from the elements' crystals and molecules, whose runs had their own cutoff and k-meshes, with no correction. The electrons' responses are plain r²SCAN's. The spectrum is of independent electrons on a finer mesh, with the empty bands raised by HSE06's shift. Tauc's line is fitted where α is 30,000 to 200,000 per cm, and no gap is given where it ends well below the cells' lowest transitions. The index is at 633 nm, from ε∞ in a finite field, with that spectrum's dispersion.", "check_against_measurements": {"summary": "Against measurements on dense films and bulk glasses of oxides and oxynitrides, this method's mean error, and its root-mean-square error in a change, were: density 1% low and 5% (45 cases); Young's modulus 18% low and 21% (29 cases); index 1% high and 3% (34 cases); dielectric constant κ 3% low and 37% (76 cases); Tauc gap 13% low and 23% (31 cases, and 1 with no value). Over amorphous materials of all sorts, they were 1% high and 2% for 50 bond lengths, and 1% high and 13% for 53 coordination numbers. No formation energy or thermal conductivity was compared.", "properties": {"density": {"bar": "met", "least_change_taken_as_resolved": "12%"}, "Young's modulus": {"bar": "missed, with an error in a change of 21% (23% among films), against a bar of 11% and 64% for predicting no change", "least_change_taken_as_resolved": "26%"}, "refractive index": {"bar": "missed, with an error in a change of 4.1% among films, against a bar of 3.5% and 19% for predicting no change", "least_change_taken_as_resolved": "7%"}, "dielectric constant κ": {"bar": "missed, with an error in a change of 37% (45% among films), against a bar of 15% and 90% for predicting no change", "least_change_taken_as_resolved": "57%"}, "Tauc gap": {"bar": "missed, with an error in a change of 23%, against a bar of 9% and 39% for predicting no change", "least_change_taken_as_resolved": "26%"}, "mean bond length": {"bar": "missed, with an error in a change of 2.7% among films, against a bar of 2% and 22% for predicting no change", "least_change_taken_as_resolved": "4%"}, "mean coordination number": {"bar": "missed, with an error in a change of 13% (15% among films), against a bar of 10% and 69% for predicting no change", "least_change_taken_as_resolved": "17%"}}}, "atoms_in_the_cell": {"Al": 4, "Hf": 21, "O": 64, "Zr": 8}, "density_g_per_cm3": 7.944, "youngs_modulus_gpa": 150.677, "mean_coordination": 6.212, "mean_bond_length_angstrom": 2.09, "formation_energy_ev_per_atom": -3.653, "bulk_modulus_gpa": 141.758, "shear_modulus_gpa": 56.952, "failures": [], "structure_from_the_learned_potential": {"cubic_cell_side_angstrom": 10.575, "positions_angstrom": {"Al": [[4.529, 0.866, 8.939], [0.783, 7.018, 5.506], [2.558, 1.842, 3.585], [5.736, 8.491, 8.969]], "Hf": [[6.529, 4.989, 4.479], [3.395, 3.982, 9.214], [9.361, 4.884, 6.256], [9.17, 9.669, 3.997], [7.033, 1.713, 3.395], [2.164, 5.919, 1.221], [4.98, 2.991, 1.187], [10.279, 4.342, 9.465], [10.455, 3.975, 3.561], [1.899, 9.794, 5.87], [1.461, 6.838, 8.475], [8.444, 1.954, 9.203], [10.14, 1.228, 1.694], [8.029, 4.189, 1.263], [3.087, 9.119, 10.178], [3.163, 5.018, 4.361], [4.291, 7.02, 6.763], [6.769, 0.244, 6.292], [1.954, 9.066, 2.732], [9.787, 9.362, 9.596], [5.163, 8.878, 4.254]], "O": [[8.857, 2.663, 2.634], [6.483, 3.558, 2.558], [0.39, 0.573, 10.563], [3.534, 4.478, 0.62], [7.95, 1.485, 7.323], [7.42, 6.053, 2.251], [1.528, 3.278, 9.755], [3.857, 8.92, 5.928], [6.283, 8.005, 0.029], [6.57, 9.299, 7.611], [2.91, 0.14, 8.909], [0.24, 5.426, 7.776], [4.373, 2.249, 9.996], [10.074, 0.207, 8.232], [8.546, 4.689, 4.319], [5.748, 0.296, 4.485], [2.667, 6.45, 5.635], [1.417, 0.958, 6.753], [6.068, 1.11, 1.645], [3.748, 2.326, 2.45], [5.804, 7.255, 5.308], [10.4, 10.152, 5.479], [6.002, 5.161, 0.31], [1.212, 8.365, 4.485], [8.139, 0.202, 10.114], [0.946, 7.452, 1.876], [7.417, 5.541, 6.373], [10.261, 2.614, 8.193], [0.895, 2.23, 2.927], [0.536, 5.334, 4.93], [3.571, 7.262, 0.64], [1.278, 8.104, 6.978], [3.72, 8.129, 3.189], [8.491, 4.125, 8.184], [1.183, 8.508, 9.691], [7.072, 3.047, 10.242], [1.871, 4.794, 2.841], [3.018, 2.689, 7.726], [10.139, 3.075, 5.472], [3.067, 3.042, 4.904], [6.238, 2.978, 5.04], [2.517, 0.144, 4.124], [5.281, 4.012, 8.167], [6.266, 8.623, 2.511], [6.154, 6.853, 8.137], [9.16, 7.786, 3.497], [7.641, 9.122, 5.348], [9.576, 6.951, 6.034], [5.237, 10.091, 9.891], [0.165, 10.165, 2.672], [3.133, 5.774, 8.226], [9.921, 5.002, 1.904], [2.837, 10.05, 1.256], [4.784, 5.531, 3.203], [8.648, 5.468, 10.307], [8.854, 8.63, 0.707], [8.923, 8.076, 8.406], [0.98, 5.807, 10.222], [8.308, 0.954, 4.896], [5.215, 1.165, 7.324], [8.288, 0.171, 2.416], [9.545, 2.869, 0.195], [4.742, 4.974, 5.801], [4.001, 8.166, 8.519]], "Zr": [[1.3, 1.44, 8.809], [7.777, 7.635, 6.764], [4.578, 2.986, 6.447], [9.892, 1.323, 6.382], [6.842, 5.037, 8.973], [5.565, 6.802, 1.546], [9.35, 7.015, 1.785], [6.876, 9.89, 0.946]]}}, "structure_relaxed_by_dft": {"cubic_cell_side_angstrom": 10.545, "positions_angstrom": {"Al": [[4.505, 0.866, 8.906], [0.783, 6.994, 5.491], [2.565, 1.826, 3.584], [5.71, 8.458, 8.936]], "Hf": [[6.527, 5.002, 4.451], [3.387, 3.972, 9.186], [9.337, 4.864, 6.25], [9.135, 9.632, 3.972], [7.0, 1.707, 3.392], [2.15, 5.894, 1.226], [4.981, 3.009, 1.18], [10.253, 4.34, 9.451], [10.435, 3.951, 3.56], [1.901, 9.759, 5.858], [1.456, 6.829, 8.458], [8.415, 1.979, 9.178], [10.108, 1.226, 1.688], [8.011, 4.175, 1.294], [3.085, 9.096, 10.15], [3.151, 4.982, 4.356], [4.283, 6.974, 6.737], [6.747, 0.243, 6.274], [1.95, 9.044, 2.716], [9.764, 9.355, 9.568], [5.158, 8.854, 4.247]], "O": [[8.839, 2.654, 2.637], [6.469, 3.558, 2.576], [0.387, 0.591, 10.521], [3.504, 4.46, 0.614], [7.934, 1.456, 7.312], [7.379, 6.035, 2.281], [1.516, 3.283, 9.719], [3.871, 8.886, 5.908], [6.262, 7.975, 0.021], [6.552, 9.266, 7.586], [2.898, 0.123, 8.848], [0.228, 5.418, 7.758], [4.355, 2.237, 9.975], [10.078, 0.206, 8.189], [8.528, 4.682, 4.302], [5.719, 0.306, 4.467], [2.658, 6.434, 5.608], [1.417, 0.974, 6.696], [6.054, 1.12, 1.633], [3.764, 2.349, 2.477], [5.801, 7.197, 5.255], [10.373, 10.1, 5.455], [5.951, 5.15, 0.336], [1.242, 8.331, 4.466], [8.123, 0.213, 10.073], [0.938, 7.434, 1.865], [7.399, 5.514, 6.362], [10.225, 2.617, 8.164], [0.907, 2.209, 2.925], [0.536, 5.306, 4.936], [3.547, 7.24, 0.625], [1.274, 8.082, 6.954], [3.742, 8.083, 3.142], [8.451, 4.112, 8.205], [1.175, 8.495, 9.665], [7.041, 3.048, 10.256], [1.851, 4.773, 2.844], [3.02, 2.659, 7.715], [10.089, 3.066, 5.459], [3.053, 3.012, 4.912], [6.23, 2.965, 5.036], [2.531, 0.121, 4.103], [5.27, 4.009, 8.157], [6.267, 8.609, 2.505], [6.128, 6.834, 8.103], [9.147, 7.748, 3.483], [7.583, 9.089, 5.303], [9.552, 6.933, 6.006], [5.214, 10.058, 9.852], [0.167, 10.133, 2.66], [3.115, 5.744, 8.186], [9.902, 4.984, 1.904], [2.832, 10.048, 1.246], [4.745, 5.498, 3.174], [8.61, 5.482, 10.314], [8.833, 8.623, 0.704], [8.904, 8.062, 8.372], [0.961, 5.81, 10.2], [8.285, 0.938, 4.878], [5.204, 1.155, 7.302], [8.264, 0.175, 2.401], [9.512, 2.875, 0.207], [4.723, 4.963, 5.783], [3.972, 8.121, 8.492]], "Zr": [[1.31, 1.446, 8.759], [7.751, 7.61, 6.731], [4.585, 2.98, 6.428], [9.865, 1.305, 6.355], [6.812, 5.048, 8.994], [5.52, 6.815, 1.573], [9.324, 6.989, 1.76], [6.863, 9.869, 0.929]]}}, "run_times": ["melt and quench on the learned potential PET-MAD-S 1.6 (with VASP's single points, to correct its pressure), 6 runs (97 to 99 atoms): 5,259 to 10,462 s each on 4 vCPUs (AMD EPYC).", "r²SCAN+rVV10 relaxation in VASP, 6 runs (97 to 99 atoms): 235 to 561 s each on 16 vCPUs (AMD EPYC, Intel Xeon).", "r²SCAN response to a field in VASP, 4 runs (99 atoms): 1,189 to 1,551 s each on 16 vCPUs (AMD EPYC, Intel Xeon).", "r²SCAN+rVV10 force constants in VASP, 4 runs (99 atoms): 326 to 1,292 s each on 16 vCPUs (AMD EPYC, Intel Xeon).", "r²SCAN+rVV10 elastic constants in VASP, 6 runs (97 to 99 atoms): 775 to 1,375 s each on 16 vCPUs (AMD EPYC, Intel Xeon).", "HSE06 levels in VASP, 4 runs (99 atoms): 188 to 300 s each on 16 vCPUs (AMD EPYC, Intel Xeon).", "r²SCAN optical spectrum in VASP, 4 runs (99 atoms): 513 to 1,183 s each on 16 vCPUs (AMD EPYC, Intel Xeon)."]}